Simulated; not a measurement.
{"formula": "BaPr2CuO5", "space_group": "P4/mbm", "property": "lattice thermal conductivity", "of": {"temperature_K": 600}, "method": {"name": "the phonons' Boltzmann equation with three-phonon, four-phonon and isotope scattering but none by spins, and wave-like tunnelling between branches, on forces from r²SCAN", "program": "Our DFT code, phono3py 4.13 and FourPhonon 1.3, with our own scripts for the force constants", "known_error": "In our test of r²SCAN near 300 K on 7 crystals with such strongly damped phonons, it was typically a factor of 1.4 from the measured value, and mostly too low. None of those was a metal or a magnet, or held hydrogen."}, "notes": ["The crystal is taken as perfectly ordered, and any mixing of its elements on one kind of site, as in a solid solution, would usually lower the conductivity, and greatly if their masses differ widely.", "The conductivity is a mean over directions, for the perfect lattice as it is at 0 K, whether or not that survives to this temperature.", "The force constants were fitted to the forces in 66 randomly displaced supercells, with Born charges found by perturbation theory in our DFT code with PBEsol+U, on the crystal as relaxed in that, with a U of 7 eV on Cu.", "The forces are those of the ferromagnetic state that was calculated, at 0 K. Heat that the spins carry is left out, and so is their scattering of phonons. That scattering would lower the lattice's part, above all where the spins are disordered. In our test at 300 K, MnF₂, MnO and MnTe, and NiO and Fe₂O₃ with a U, came out at 0.7 to 1.4 times their measured conductivities, but Cr₂O₃ at 3.4 times.", "The strongest bonds set the cubic forces' share, which says little of a loosely held atom.", "The carriers' medians are weighted by the heat that each mode carries, and that of the free path needn't be the product of the other two. These medians follow whichever modes still carry the heat, so more scattering can raise them.", "Branches are counted from the lowest at each wavevector.", "The phonons' mesh has 441 wavevectors, and a listed mode's share of the heat is that of all its equivalent wavevectors together. The modes nearest Γ also stand for the longer waves that the mesh misses, so their shares, and those of the lowest frequencies, depend on the mesh. The four-phonon rates are sampled at random, so the lifetime and share of a mode that is scattered mostly that way can be far off.", "Tunnelling between branches is in the conductivity, and is left out of the shares of the heat and of the medians.", "The 4f levels of Pr, which scatter phonons and hold heat in a real crystal, are left out.", "The heat capacity and the diffusivity too are the vibrations' alone.", "Wavevectors q are in the reciprocal axes of the conventional cell.", "Our tests of these vibrations against measurement had no crystal with a partly filled 4f shell in the core.", "The remaining notes are on the crystal's structure and ground state.", "Pr is calculated as trivalent, with its 4f electrons held in the core, so their moment and levels are left out. Its PAW file is pslibrary's, regenerated with an added f projector that was set by agreement with VASP.", "Pr's filled 4f level can really lie above the anions' bands, and narrow the gap greatly.", "r²SCAN can choose the wrong magnetic order, or give one to a crystal that really has none."], "caution": "Some of these results are doubtful; see the notes after them.", "structure": {"cell": {"a": 6.778, "c": 5.845}, "sites": [["Ba", "2a", 0, 0, 0], ["Pr", "4h", 0.1723, 0.6723, 0.5], ["Cu", "2d", 0, 0.5, 0], ["O", "2b", 0, 0, 0.5], ["O", "8k", 0.3616, 0.8616, 0.2396]], "relaxed_in": "r²SCAN", "starting_structure": "a calculated one from the Materials Project"}, "values": {"conductivity_W_per_m_K": 2.0, "conductivity_by_axis_W_per_m_K": {"a": 1.9, "b": 1.9, "c": 2.0}, "isotopically_pure_conductivity_W_per_m_K": 2.0, "conductivity_in_100_nm_grains_W_per_m_K": 1.8, "frequency_below_which_heat_is_carried_in_100_nm_grains_cm-1": {"50%": 79, "90%": 386}, "percent_of_heat_by_the_lowest_three_branches_in_100_nm_grains": 49, "lattice_thermal_diffusivity_mm2_per_s": 0.74, "isochoric_heat_capacity_MJ_per_m3_K": 2.66, "heat_carriers": {"median_free_path_nm": 5.2, "median_speed_km_per_s": 2.5, "median_lifetime_ps": 2.4, "percent_of_heat_capacity_that_carries_half_the_heat": 1.3}, "frequency_below_which_heat_is_carried_cm-1": {"50%": 62, "90%": 346}, "percent_of_heat_by_frequency_cm-1": {"0 to 50": 41, "50 to 100": 20, "100 to 150": 15, "150 to 200": 5, "200 to 250": 5, "250 to 300": 2, "300 to 350": 1, "350 to 400": 2, "400 to 450": 2, "450 to 500": 2, "over 500": 4}, "percent_of_heat_by_branch": {"1": 16, "2": 22, "3": 17, "4": 1, "5": 1, "6": 1, "7 to 54": 42}, "modes_that_carry_the_most_heat": [{"branch": 2, "at": "q = (1/7, 0, 1/9)", "equivalent_wavevectors": 8, "frequency_cm-1": 31, "speed_km_per_s": 3.1, "lifetime_ps": 16, "percent_of_heat": 5.0}, {"branch": 3, "at": "q = (1/7, 0, 0)", "equivalent_wavevectors": 4, "frequency_cm-1": 38, "speed_km_per_s": 5.2, "lifetime_ps": 9.4, "percent_of_heat": 5.0}, {"branch": 3, "at": "q = (1/7, 0, 1/9)", "equivalent_wavevectors": 8, "frequency_cm-1": 50, "speed_km_per_s": 5.0, "lifetime_ps": 4.8, "percent_of_heat": 3.7}, {"branch": 3, "at": "q = (0, 0, 1/9)", "equivalent_wavevectors": 2, "frequency_cm-1": 38, "speed_km_per_s": 5.8, "lifetime_ps": 12, "percent_of_heat": 3.3}, {"branch": 2, "at": "q = (1/7, 0, 0)", "equivalent_wavevectors": 4, "frequency_cm-1": 23, "speed_km_per_s": 3.2, "lifetime_ps": 17, "percent_of_heat": 3.3}, {"branch": 1, "at": "q = (1/7, 0, 1/9)", "equivalent_wavevectors": 8, "frequency_cm-1": 28, "speed_km_per_s": 2.9, "lifetime_ps": 9.0, "percent_of_heat": 2.5}, {"branch": 2, "at": "q = (1/7, 1/7, 1/9)", "equivalent_wavevectors": 8, "frequency_cm-1": 37, "speed_km_per_s": 3.0, "lifetime_ps": 8.9, "percent_of_heat": 2.3}, {"branch": 3, "at": "q = (1/7, 1/7, 1/9)", "equivalent_wavevectors": 8, "frequency_cm-1": 62, "speed_km_per_s": 4.5, "lifetime_ps": 3.3, "percent_of_heat": 1.9}], "heat_capacity_weighted_anharmonic_linewidth_percent_of_frequency": 6.2, "cubic_forces_at_classical_thermal_displacements_percent_of_harmonic": 21, "four_phonon_percent_of_heat_carrying_phonons_scattering": 16, "tunnelling_percent_of_conductivity": 29}, "ground_state": {"method": "r²SCAN", "program": "our DFT code", "energy_above_hull_meV_per_atom": 0, "magnetic_order_without_4f_moments": "ferromagnetic", "kind_of_order_is_decided_in_this_method": false}, "notes_on_the_results": {"notes": ["The conductivity would be 16% higher without four-phonon scattering, and unchanged in the relaxation-time approximation.", "Our own correction for the longest sound waves, which phono3py's mesh samples poorly, gives 9% of the conductivity.", "The grains' walls are taken to scatter every phonon. The conductivity in grains includes 0.56 W/(m K) of tunnelling, which was calculated again with the walls' scattering added to the modes' widths.", "Tunnelling isn't calculated again for the mean values without four-phonon scattering and with one isotope of each element, but is held at 0.56 W/(m K).", "By the fitted force constants, the lowest optical mode at Γ is 84 cm⁻¹, moving the atoms mostly perpendicular to c, with 94% of its kinetic energy on Ba; and the lowest mode of the waves that double the cell, at X, is 61 cm⁻¹, moving the atoms mostly along c, with 43% of its kinetic energy on Ba, 41% on Pr and 10% on O. A mode can be low because its atoms are heavy, so these shares needn't show which atom is held most loosely.", "At 600 K its phonons are strongly damped. Heat then also shifts their frequencies, which is left out, and can change the value by a third or more.", "A separate calculation of its harmonic spectrum, by frozen waves, found no imaginary mode at its own wavevectors.", "The remaining notes are on the crystal's structure and ground state.", "The magnetic order is undecided, since the lowest states are too close to rank with confidence.", "The gap depends on the order: in r²SCAN and on the same k-points, another state, with opposed spins and no net moment, has a gap that is 0.11 eV wider.", "Without a U, the gap in r²SCAN of a compound with moments on an open d shell can be several times too narrow."]}, "run_times": {"this_property": ["Drawing of randomly displaced supercells: 1 s on 4 vCPUs (AMD EPYC).", "Our DFT code, r²SCAN single point, 70 runs (spin-polarised): from 19 s (54 atoms, 9 k-points) to 90 s (90 atoms, 9 k-points) on 16 vCPUs, summing to 52 min.", "Our DFT code, PBEsol+U single point, 5 runs (18 atoms, spin-polarised): from 12 s (24 k-points, light settings) to 47 s (144 k-points) on 4 vCPUs (AMD EPYC), summing to 1.8 min.", "Our DFT code, PBEsol+U search for the lowest filling of the orbitals, 2 runs (18 atoms, 3×3×3 k-mesh, spin-polarised, light settings): 9 to 15 s each on 4 vCPUs (AMD EPYC).", "Our DFT code, PBEsol+U relaxation (18 atoms, 36 k-points, spin-polarised, 7 steps): 1.9 min on 4 vCPUs (AMD EPYC).", "Our DFT code, PBEsol+U single point with band energies, 2 runs (18 atoms, 144 k-points, spin-polarised): 17 s (bands at 44 k-points) and 20 s (bands at 26 k-points) on 16 vCPUs (AMD EPYC).", "Our DFT code, PBEsol+U single point with band energies (18 atoms, 144 k-points, bands at 20 k-points, spin-polarised): 52 s on 4 vCPUs (AMD EPYC).", "Our DFT code, PBEsol+U DFPT permittivity and Born charges with their ground state (18 atoms, 54 k-points, 360-point k-mesh for the field's response in a reduced basis, spin-polarised): 5.6 min on 16 vCPUs (AMD EPYC).", "phono3py and FourPhonon, phonon Boltzmann transport with three-phonon scattering and randomly sampled four-phonon processes, after a fit of force constants to given forces (18 atoms, 441 three-phonon q-points): 3.7 min on 16 vCPUs (AMD EPYC).", "Together these used 17 vCPU-hours."]}}